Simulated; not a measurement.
{"formula": "CaCu2Al5", "space_group": "Immm", "property": "electric field gradients and quadrupole couplings", "method": {"name": "r²SCAN", "program": "dft", "known_error": "In our tests on 74 crystals, 83 quadrupole couplings of various elements lay typically 10% from the measured ones, and within 25% four times in five, though small ones can be far off."}, "notes": ["The gradients are for atoms at rest. Vzz is the tensor's principal value of largest size. A coupling is the size of eQVzz/h, for the isotope's tabulated quadrupole moment Q (Stone, IAEA, INDC(NDS)-0833, 2021). A site's number counts its element's sites in the structure's order."], "caution": "Some of these results are doubtful; see the notes after them.", "structure": {"cell": {"a": 3.956, "b": 7.225, "c": 9.585}, "sites": [["Ca", "2a", 0, 0, 0], ["Cu", "4j", 0.5, 0, 0.2519], ["Al", "2d", 0.5, 0, 0.5], ["Al", "8l", 0, 0.1872, 0.3463]], "relaxed_in": "r²SCAN", "starting_structure": "a calculated one from the Alexandria database"}, "values": {"sites": {"Ca": {"Vzz_1e21_V_per_m2": 2.25, "asymmetry": 0.03, "isotope": "43Ca", "quadrupole_coupling_size_MHz": 2.22, "highest_NQR_line_MHz": 0.476}, "Cu": {"Vzz_1e21_V_per_m2": -0.27, "asymmetry": 0.34, "Vzz_axis": "along c (towards a neighbouring Al)", "isotope": "63Cu", "quadrupole_coupling_size_MHz": 1.45, "highest_NQR_line_MHz": 0.74}, "Al1": {"Vzz_1e21_V_per_m2": -2.82, "asymmetry": 0.16, "isotope": "27Al", "quadrupole_coupling_size_MHz": 9.99, "highest_NQR_line_MHz": 2.98}, "Al2": {"Vzz_1e21_V_per_m2": -1.67, "asymmetry": 0.53, "isotope": "27Al", "quadrupole_coupling_size_MHz": 5.92, "highest_NQR_line_MHz": 1.69}}}, "ground_state": {"method": "r²SCAN", "program": "dft", "energy_above_hull_meV_per_atom": 0, "magnetic_order": "none"}, "notes_on_the_results": {"notes": ["At Cu, a coarser mesh of k-points changes the gradient by 20%.", "By Löwdin's projections, Cu's d orbitals hold 9.69 electrons, and dxy + dx²−y² − (dxz + dyz)/2 − dz² is −0.01, with z along the axis of Vzz. These counts move charge from anions to cations, so they compare only between sites with like neighbours, and to about 0.03 electron. A positive imbalance makes Vzz more positive, but uneven p orbitals, which aren't counted, often outweigh it.", "At Ca, Al1 and Al2, a coarser mesh of k-points may change the gradient by up to a quarter, or by 0.04 × 10²¹ V/m² where it is small."]}, "run_times": {"this_property": ["r²SCAN single point with electric field gradients, 2 runs (8 atoms): 11 s (1,536 k-points) and 17 s (3,600 k-points) on 16 vCPUs (AMD EPYC).", "r²SCAN single point (8 atoms, 720 k-points): 25 s on 4 vCPUs (AMD EPYC).", "Together these used 9.1 vCPU-minutes."]}}